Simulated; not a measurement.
{"material": "amorphous SiO₂/largely crystalline HfO₂ with an oxide layer of 75% Nd and 25% Sr", "family": "dipole layers between amorphous silica and largely crystalline hafnia", "design": {"dopant": "Nd", "codopant": "Sr", "share": 25}, "added_cations_1e14_per_cm2": {"Nd": 5.44, "Sr": 1.81}, "method": "Learned potentials made this structure. NEP89 quenched the two films, and PET-MAD relaxed them, and then, with every mass set to 25 u, melted the middle of the stack at 5000 K, held it at 3200 K for 4.5 ps, cooled it to 1400 K in 9 ps and then to 100 K, and relaxed it. r²SCAN in our DFT code at 500 eV (PAW, Γ point, dipole correction) then relaxed it for up to 12 steps, towards 0.12 eV/Å. Atoms tagged 0 stayed where the potentials put them, and those tagged 2 moved as one body. The undoped stacks' and crystalline oxides' values were calculated beforehand in our DFT code, with the same PAW files. A threshold shift is the vacuum step of a blank, which is the same stack with a layer of HfO₂, less this stack's. The learned potential is poor for open 4f shells, so it melted La in place of Nd, and only the DFT relaxation tells the two apart. There Nd is trivalent, with its 4f electrons held in the core, so their levels are left out of the gap.", "check_against_measurements": "This method missed its check: for six elements, differences between mean shifts were 0.32 V off, where 0.25 was allowed and predicting no change gives 0.44. That supports a large change's direction, and not its size. The other quantities are unchecked. No measured shift was compared for Nd. Measured with Sr alone, in other stacks: the most negative of five caps of unknown dose (Kirsch et al., Applied Physics Letters, 2008), whose shifts were 0.25 to 0.6 V in size (Sivasubramani et al., VLSI Symposium 2007).", "limits": "There is no silicon channel, gate metal or fixed charge, and the layer was put at the interface by hand. The potentials have no explicit long-range electrostatics. PET-MAD's energies favour large dipoles more than r²SCAN's do, so it probably exaggerates differences between layers. The slab's free faces can set its gap. The melt's height is fixed by an assumed volume for each oxide, which the added thickness mostly repeats.", "note": "This is one small glass. Its step scatters from glass to glass by 0.6 to 1.2 V, depending on the layer, so only the mean of many is a prediction. A state's shares are as our DFT code divides it among the atoms, and another division would give other shares.", "caution": "Some of these results are doubtful; see the notes after them.", "zero_of_the_shifts": "The blank only adds HfO₂ to HfO₂, which should shift nothing, yet its vacuum step lies 0.26 ± 0.05 V from that of the stack with no layer, for an unknown cause. So the zero of these shifts is unsure by about that much, and those from the blank were mostly more negative than the measured ones.", "threshold_shift_of_all_cells_V": {"mean": -0.916, "standard_error": 0.079, "cells": 127, "mean_from_the_stack_with_no_layer": -0.652}, "r2SCAN": {"vacuum_step_hafnia_less_silica_eV": -1.703, "slab_gap_eV": 3.719, "highest_filled_state_shares": {"O": 0.94, "Si": 0.01, "Hf": 0.01, "Nd": 0.04, "Sr": 0.0}, "lowest_empty_state_shares": {"O": 0.4, "Si": 0.0, "Hf": 0.58, "Nd": 0.02, "Sr": 0.0}, "threshold_shift_V": 0.008, "largest_force_left_eV_per_angstrom": 0.932, "dopants": {"Nd": {"effective_coordination_number": 5.41, "oxygen_bond_angstrom": 2.372, "share_of_its_oxygens_on_Si": 0.44, "share_of_its_oxygens_on_Hf": 0.52}, "Sr": {"effective_coordination_number": 5.17, "oxygen_bond_angstrom": 2.508, "share_of_its_oxygens_on_Si": 0.73, "share_of_its_oxygens_on_Hf": 0.45}}, "Si_O_Si_bridges": 42, "oxygens_on_one_Si": 12, "O_O_bonds": 0}, "structure_from_the_learned_potentials": {"cell_angstrom": [10.5, 10.5, 29.0], "elements": "O O O O O Si Si O O O O O O O Si O O Si O O O Si Si Si Si O O Si O O O Si O Si O O O O O O O Si O O O Si O Si O O Si Si O O Si O Si O O Si Si O O O Si O Si O O Si O Si O O O O Hf Hf O Hf Hf O O O O O O O O Hf O O Hf Hf O Hf O Hf Hf O O O Hf O Hf Hf O Hf O Hf O O O O Hf O Hf Hf O Hf O Hf O Hf O O O O O O O O O O O O O O O Hf Hf Hf O O O Nd O O Nd O O Nd O Nd O Nd Sr O Sr O O O Nd", "tags": "0001000011000001111000010111010011111001001001101011111011010011100111102112122122111112222121222111112112221121221212221112111222121122212121121111111111111111111", "positions_angstrom": [[8.595, 2.858, 5.027], [7.49, 2.323, 7.338], [4.572, 2.184, 7.622], [5.334, 4.366, 11.475], [8.938, 7.068, 8.279], [7.246, 3.088, 5.928], [4.482, 1.883, 6.033], [7.182, 4.684, 6.211], [6.355, 1.333, 14.505], [3.354, 0.536, 9.505], [0.291, 10.341, 7.692], [3.583, 8.041, 5.576], [9.866, 8.601, 5.986], [5.073, 6.066, 6.14], [10.054, 2.414, 5.63], [0.073, 4.507, 11.484], [0.979, 5.04, 13.916], [4.342, 1.784, 9.216], [3.593, 2.959, 9.983], [5.875, 2.416, 5.349], [7.478, 7.368, 6.177], [3.532, 6.531, 6.18], [8.811, 2.454, 8.26], [5.835, 8.435, 10.842], [6.568, 6.095, 6.714], [9.117, 3.678, 9.287], [2.305, 8.721, 10.323], [4.51, 7.547, 13.334], [2.935, 6.519, 7.7], [3.331, 5.382, 9.862], [10.207, 0.818, 5.292], [3.209, 9.513, 6.163], [6.418, 2.682, 16.662], [1.951, 8.305, 11.847], [0.772, 9.082, 12.593], [4.039, 2.147, 15.366], [8.93, 1.139, 9.163], [2.65, 5.409, 5.366], [6.499, 6.269, 8.335], [5.296, 7.332, 11.891], [4.184, 0.282, 5.788], [2.167, 3.931, 5.907], [0.757, 5.462, 9.183], [8.343, 9.506, 7.804], [10.048, 2.59, 7.24], [7.773, 6.664, 9.303], [4.594, 0.84, 12.481], [9.527, 10.202, 8.702], [8.651, 5.783, 10.38], [0.786, 3.398, 5.203], [3.868, 4.25, 10.937], [5.576, 2.509, 15.291], [9.864, 9.385, 10.009], [4.811, 8.788, 9.674], [1.35, 5.132, 12.354], [2.064, 4.099, 7.541], [3.362, 9.444, 9.335], [3.24, 8.562, 12.856], [1.741, 9.798, 5.568], [9.993, 4.85, 9.997], [8.673, 8.107, 7.01], [3.147, 9.31, 7.765], [1.525, 6.716, 11.951], [6.451, 9.802, 11.483], [5.877, 0.881, 11.558], [3.262, 2.797, 5.502], [2.335, 5.307, 8.612], [7.233, 7.817, 10.287], [5.725, 1.423, 10.014], [7.789, 1.374, 13.708], [7.226, 1.655, 12.157], [0.245, 10.005, 6.102], [3.943, 2.845, 23.906], [2.616, 2.976, 19.874], [5.522, 4.644, 18.416], [1.501, 2.844, 23.966], [0.995, 9.844, 17.597], [2.65, 4.594, 23.541], [9.151, 8.093, 21.952], [3.708, 1.267, 19.903], [0.062, 6.343, 22.442], [9.191, 9.849, 23.902], [5.017, 6.446, 20.317], [2.59, 6.19, 20.05], [2.22, 0.644, 18.742], [4.638, 9.856, 20.215], [7.206, 8.472, 18.447], [9.191, 2.848, 23.905], [6.749, 2.846, 23.959], [2.65, 1.093, 23.54], [6.43, 1.096, 22.141], [1.909, 9.621, 15.906], [7.896, 4.595, 23.533], [6.494, 2.71, 18.713], [1.501, 9.842, 23.965], [0.064, 2.845, 22.436], [9.153, 1.102, 21.948], [1.234, 2.599, 18.366], [9.165, 1.181, 19.814], [8.673, 2.641, 14.099], [10.28, 1.144, 18.073], [5.12, 2.881, 20.325], [2.65, 8.092, 23.542], [9.097, 7.802, 14.006], [1.322, 6.002, 18.384], [5.312, 6.346, 22.432], [6.426, 4.596, 22.142], [7.897, 8.095, 23.534], [8.087, 4.037, 17.858], [7.004, 4.74, 16.265], [3.903, 1.096, 21.954], [8.414, 10.42, 13.903], [6.75, 6.346, 23.958], [3.943, 9.848, 23.912], [6.18, 6.682, 18.636], [3.902, 8.1, 21.955], [3.888, 4.604, 19.75], [7.9, 1.096, 23.532], [1.178, 1.095, 22.15], [0.066, 9.843, 22.435], [1.048, 6.181, 16.437], [9.098, 4.512, 19.688], [4.617, 8.087, 18.329], [5.312, 2.845, 22.433], [5.794, 4.034, 14.718], [6.436, 6.581, 16.636], [10.426, 2.775, 20.237], [1.176, 4.596, 22.155], [1.503, 6.343, 23.973], [3.946, 6.346, 23.909], [10.436, 6.147, 20.093], [6.751, 9.846, 23.96], [7.831, 6.117, 19.604], [7.899, 2.886, 20.139], [9.148, 4.601, 21.95], [3.899, 4.6, 21.952], [9.191, 6.345, 23.914], [9.897, 8.756, 17.108], [1.178, 8.09, 22.153], [5.808, 9.931, 18.299], [5.312, 9.846, 22.436], [3.44, 7.997, 19.902], [10.2, 9.995, 20.293], [6.428, 8.097, 22.143], [5.733, 9.948, 16.394], [4.029, 10.418, 14.615], [3.851, 6.364, 14.121], [0.094, 4.358, 18.232], [10.189, 3.872, 15.529], [2.815, 4.728, 18.0], [1.449, 2.761, 16.442], [0.708, 7.722, 14.798], [2.696, 4.274, 12.104], [7.514, 8.558, 15.53], [5.503, 8.514, 14.172], [9.244, 8.077, 19.465], [7.32, 4.406, 12.648], [1.702, 8.229, 18.739], [3.111, 4.518, 15.386], [4.934, 1.318, 18.359], [8.393, 5.234, 15.074], [7.405, 0.697, 18.88], [8.996, 9.083, 12.045]]}, "structure_after_r2SCAN": {"cell_angstrom": [10.5, 10.5, 29.0], "elements": "O O O O O Si Si O O O O O O O Si O O Si O O O Si Si Si Si O O Si O O O Si O Si O O O O O O O Si O O O Si O Si O O Si Si O O Si O Si O O Si Si O O O Si O Si O O Si O Si O O O O Hf Hf O Hf Hf O O O O O O O O Hf O O Hf Hf O Hf O Hf Hf O O O Hf O Hf Hf O Hf O Hf O O O O Hf O Hf Hf O Hf O Hf O Hf O O O O O O O O O O O O O O O Hf Hf Hf O O O Nd O O Nd O O Nd O Nd O Nd Sr O Sr O O O Nd", "tags": "0001000011000001111000010111010011111001001001101011111011010011100111102112122122111112222121222111112112221121221212221112111222121122212121121111111111111111111", "positions_angstrom": [[8.595, 2.858, 5.027], [7.49, 2.323, 7.338], [4.572, 2.184, 7.622], [5.364, 4.466, 11.275], [8.938, 7.068, 8.279], [7.246, 3.088, 5.928], [4.482, 1.883, 6.033], [7.182, 4.684, 6.211], [6.694, 1.888, 14.525], [3.498, 0.544, 9.516], [0.291, 10.341, 7.692], [3.583, 8.041, 5.576], [9.866, 8.601, 5.986], [5.073, 6.066, 6.14], [10.054, 2.414, 5.63], [0.157, 4.502, 11.364], [0.915, 5.352, 13.766], [4.373, 1.864, 9.224], [3.526, 2.972, 10.024], [5.875, 2.416, 5.349], [7.478, 7.368, 6.177], [3.532, 6.531, 6.18], [8.811, 2.454, 8.26], [5.88, 8.532, 10.885], [6.568, 6.095, 6.714], [9.117, 3.685, 9.262], [2.353, 8.892, 10.42], [4.6, 7.919, 13.536], [2.935, 6.519, 7.7], [3.291, 5.413, 9.867], [10.207, 0.818, 5.292], [3.209, 9.513, 6.163], [6.082, 3.673, 16.37], [1.865, 8.357, 11.874], [0.694, 9.234, 12.545], [4.033, 2.605, 14.932], [8.936, 1.142, 9.179], [2.65, 5.409, 5.366], [6.499, 6.269, 8.335], [5.398, 7.59, 12.12], [4.184, 0.282, 5.788], [2.167, 3.931, 5.907], [0.735, 5.497, 9.087], [8.343, 9.506, 7.804], [10.048, 2.59, 7.24], [7.768, 6.697, 9.305], [4.733, 1.138, 12.458], [9.527, 10.202, 8.702], [8.654, 5.783, 10.336], [0.786, 3.398, 5.203], [3.86, 4.301, 10.918], [5.574, 3.033, 14.935], [9.846, 9.364, 9.994], [4.825, 8.74, 9.707], [1.32, 5.283, 12.224], [2.064, 4.099, 7.541], [3.409, 9.461, 9.338], [3.076, 8.448, 13.042], [1.741, 9.798, 5.568], [9.999, 4.872, 9.924], [8.673, 8.107, 7.01], [3.147, 9.31, 7.765], [1.462, 6.803, 11.674], [6.482, 9.978, 11.368], [5.986, 1.093, 11.508], [3.262, 2.797, 5.502], [2.335, 5.307, 8.612], [7.22, 7.8, 10.346], [5.809, 1.634, 9.976], [8.062, 2.063, 13.606], [7.426, 1.718, 12.068], [0.245, 10.005, 6.102], [3.379, 4.029, 23.579], [2.078, 4.099, 19.702], [4.803, 5.808, 17.98], [0.938, 4.028, 23.64], [0.489, 11.095, 17.362], [2.087, 5.777, 23.214], [8.587, 9.277, 21.626], [3.207, 2.435, 19.583], [-0.501, 7.527, 22.116], [8.628, 11.032, 23.576], [4.474, 7.572, 19.995], [2.04, 7.351, 19.643], [1.674, 1.828, 18.505], [4.108, 11.01, 19.892], [6.731, 9.639, 18.2], [8.627, 4.032, 23.578], [6.186, 4.029, 23.633], [2.086, 2.277, 23.213], [5.867, 2.28, 21.815], [1.476, 10.748, 15.712], [7.333, 5.779, 23.207], [5.944, 3.921, 18.374], [0.938, 11.026, 23.638], [-0.5, 4.029, 22.11], [8.59, 2.286, 21.622], [0.726, 3.825, 18.155], [8.615, 2.362, 19.492], [8.696, 3.525, 13.72], [9.724, 2.337, 17.788], [4.592, 4.069, 19.996], [2.086, 9.276, 23.216], [8.524, 8.693, 13.848], [0.723, 7.13, 18.031], [4.749, 7.53, 22.106], [5.863, 5.78, 21.816], [7.334, 9.278, 23.208], [7.297, 5.425, 17.59], [6.244, 5.818, 15.7], [3.339, 2.28, 21.628], [9.012, 11.305, 13.94], [6.187, 7.53, 23.631], [3.38, 11.032, 23.585], [5.736, 7.761, 18.296], [3.338, 9.283, 21.629], [3.303, 5.76, 19.425], [7.336, 2.28, 23.205], [0.615, 2.278, 21.824], [-0.498, 11.027, 22.109], [0.409, 7.261, 16.084], [8.473, 5.709, 19.324], [4.159, 9.175, 18.014], [4.749, 4.029, 22.107], [5.649, 4.429, 14.13], [6.34, 7.757, 16.389], [9.86, 3.983, 19.927], [0.613, 5.78, 21.828], [0.94, 7.527, 23.646], [3.382, 7.53, 23.582], [9.884, 7.314, 19.687], [6.188, 11.03, 23.634], [7.269, 7.348, 19.484], [7.35, 4.07, 19.787], [8.584, 5.785, 21.623], [3.336, 5.783, 21.626], [8.628, 7.529, 23.587], [9.392, 9.914, 16.858], [0.615, 9.274, 21.827], [5.309, 11.07, 18.066], [4.748, 11.03, 22.11], [2.938, 9.126, 19.549], [9.651, 11.167, 19.968], [5.865, 9.28, 21.817], [5.222, 10.936, 16.166], [3.667, 10.949, 14.435], [4.591, 6.687, 14.583], [-0.561, 5.476, 17.833], [9.772, 5.006, 15.368], [2.062, 5.67, 17.769], [0.996, 3.704, 16.23], [0.054, 9.046, 14.822], [2.753, 4.47, 12.171], [7.186, 9.726, 15.494], [5.266, 9.273, 14.136], [8.72, 9.244, 19.2], [7.231, 5.2, 12.432], [1.193, 9.423, 18.412], [2.905, 4.767, 15.018], [4.402, 2.471, 18.02], [7.817, 6.03, 14.703], [6.858, 1.868, 18.61], [8.92, 9.903, 11.968]]}, "notes_on_the_results": {"known_limit": "Where our DFT code holds a lanthanide's 4f shell in the core, it uses pslibrary's PAW files with an added f projector. That projector was set by agreement with VASP, so a repeat in VASP isn't wholly independent. "}, "run_times": ["melt and quench of 2 cells with the learned potential PET-MAD, 64 runs (163 atoms): 2,033 to 6,012 s each on 4 vCPUs (AMD EPYC, Intel Xeon).", "r²SCAN relaxation in our DFT code, 127 runs (163 atoms): 137 to 803 s each on 16 vCPUs (AMD EPYC, Intel Xeon).", "HSE06 single point in our DFT code, 4 runs (163 atoms): 498 to 912 s each on 16 vCPUs (AMD EPYC, Intel Xeon)."]}